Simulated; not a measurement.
{"material": "Hf0.5Zr0.5O2 with Ga on 6.25% of the cation sites and F on 3.12% of the anion sites, stress-free", "series": ["Hf0.5Zr0.5O2 with 2 X on cation sites and 2 F on anion sites, in a cell of 32 formula units, stress-free: the element X changes", "Hf0.5Zr0.5O2 with n Ga on cation sites and n F on anion sites, in a cell of 32 formula units, stress-free: the number n changes", "Fluorite oxides with 2 Ga on cation sites and 2 F on anion sites, in a cell of 32 formula units, stress-free: the host changes"], "method": "Plane-wave PAW DFT in our DFT code, with static nuclei, in a neutral periodic cell of 32 formula units, Hf15Zr15Ga2O62F2. Structures were searched with the learned potential PET-MAD, which also proposed the steps, and relaxed on r²SCAN+rVV10's forces at the k-point (¼, ¼, ¼). Values in r²SCAN, PBEsol and LDA are each relaxed again in that functional, on its own lattice, and HSE06's are single points on the r²SCAN+rVV10 structures. Energies, gaps and charges are taken on four k-points that include Γ, after a search for lower electronic states, which also tries spin in the main method, and in the others if the gap is narrow. A gap is between the last filled and the first empty level there, a defect's included. The smooth cutoff is centred at 570 eV, or 510 eV in HSE06. The cell's edges are free and its angles held. The polar phase's long axis is a, its polar and spacer layers alternate along b, and its polar axis is c. Space groups are those of the pure oxides. The starting state was tested for a plateau by relaxing its atoms further, towards 0.001 eV/Å, and then its cell if they moved, and any fall of over 0.5 meV per formula unit was kept. The reversed states and any minimum on a route weren't tested so. The cations are in one fixed quasi-random arrangement. Coordinations are Hoppe's effective ones, with their weighted bond lengths. The dopants' and vacancies' sites aren't searched again in the reversed state, so it can differ in energy. Uniform reversal is a climbing elastic band on which the rows of anions along c are held in step, as is the ions' net shift along a and b. The atoms are otherwise free. A barrier is its top over the starting state. That top wasn't tested for a second unstable direction, so a lower way may lie beside it. The polarisation is half the charge that a reversal moves along c, by Berry phases. Those phases, and the images' and the reversed state's energies, are at (¼, ¼, ¼). The steepest slope is the field along c at which the band's own path would run downhill throughout. Nothing is relaxed in a field, so it only estimates the intrinsic coercive field. Real films switch by nuclei and moving walls, at lower fields. The free path holds no atoms, and its barrier depends on the cell's size. It was searched with PET-MAD, on which its way between the saddles rests. The other methods have only the saddle that is highest in the main one.", "known_errors": ["The checks against measurements give mean differences, for r²SCAN+rVV10 unless another method is named. Our marks were set beforehand. A value's is in brackets, and changes between compositions or stresses have to be within 50% of their size, with 80% going the right way.", "The polarisation by the tetragonal route, against spontaneous ones inferred from Y-doped HfO2 films: 12% off on 3 values (mark 20%). This met our marks.", "That polarisation, against √3 times the remanent one of (111) HfO2 films with Ce, Y or Zr: 2.1 times as large on 5 values (mark 20%); the changes are 46% off; 2 of 2 go the right way. This missed our marks. A remanent value counts only the part of a film that is polar and switches.", "The steepest slope of a uniform reversal's energy against its polarisation, on the route where it's least, against the coercive fields along c of (111) HfO2 films with Ce, Y or Zr: 7.7 times as large on 5 values (mark 50%). This missed our marks. Films switch by nuclei and moving walls.", "Barriers have no measured values. Other dopants weren't checked, nor the effects of vacancies or strain.", "VASP's r²SCAN+rVV10 differs by 4% on 22 barriers (of 74 meV per formula unit on average).", "In undoped crystals, on 24 barriers (of 106 meV per formula unit on average), the differences from the RPA are 5% for r²SCAN+rVV10, 7% for r²SCAN, 5% for PBEsol, 9% for LDA and 12% for HSE06.", "The free path is searched twice, the second time harder, and the lower sound one is kept. ", "Our DFT code warns that the Berry phases' mesh is coarse, but 2×2×4 k-points changed 15 polarisations by 0.3% at most.", "Another quasi-random arrangement of the dopants changed 48 uniform barriers by 11% on average, and 37 meV per formula unit at most."], "starting_state": {"r²SCAN+rVV10": {"a_b_c_A": [5.262, 5.028, 5.056], "volume_per_cation_site_A3": 33.44, "by_element": {"Ga": {"coordination": 4.7, "bond_A": 1.971, "bader_charge_e": 2.01}, "Hf": {"coordination": 6.6, "bond_A": 2.128, "bader_charge_e": 2.73}, "Zr": {"coordination": 6.7, "bond_A": 2.139, "bader_charge_e": 2.69}, "O": {"coordination": 3.3, "bond_A": 2.122, "bader_charge_e": -1.35}, "F": {"coordination": 2.7, "bond_A": 2.183, "bader_charge_e": -0.8}}, "mean_anion_shifts_from_fluorite_A": {"tetragonal_along_a": 0.37, "polar_along_c": 0.257, "antipolar_along_c": 0.262}}, "gap_eV": {"r²SCAN+rVV10": 4.56, "HSE06": 5.71}}, "uniform_reversal": {"by the tetragonal structure": {"motion": "The threefold oxygens go back through their fluorite sites, and the same layers end polar.", "barrier_meV_per_formula_unit": {"r²SCAN+rVV10": 50.9, "r²SCAN": 48.3, "PBEsol": 49.7, "LDA": 49.7, "HSE06": 48.2}, "polarisation_uC_per_cm2": {"r²SCAN+rVV10": 46.1, "r²SCAN": 43.8, "PBEsol": 46.9, "LDA": 49.6}, "steepest_slope_as_a_field_there_and_back_MV_per_cm": {"r²SCAN+rVV10": [12.7, 8.9], "r²SCAN": [12.9, 8.0], "PBEsol": [12.6, 8.7], "LDA": [12.4, 8.8]}, "reversed_state's_energy_meV_per_formula_unit": {"r²SCAN+rVV10": 23.7, "r²SCAN": 23.3, "PBEsol": 22.8, "LDA": 24.8}, "r²SCAN+rVV10": {"tetragonal_minimum": "a distorted one, in which only 60% of the Hf and Zr that could have eight bonds keep them", "anions'_mean_travel_against_the_cations_A": 0.511, "effective_charge_of_an_anion_over_that_travel_e": -1.88, "images": {"charge_switched_uC_per_cm2": [0.0, 6.0, 11.9, 18.0, 24.5, 32.5, 40.7, 48.3, 58.6, 68.0, 77.5, 85.4, 92.2], "energy_meV_per_formula_unit": [0.0, 6.8, 21.7, 35.4, 40.3, 36.0, 31.4, 36.4, 45.9, 51.1, 44.8, 30.9, 23.7], "largest_force_left_eV_per_A": 0.03}}, "top": {"r²SCAN+rVV10": {"a_b_c_A": [5.25, 5.063, 5.063], "volume_per_cation_site_A3": 33.64, "by_element": {"Ga": {"coordination": 4.1, "bond_A": 1.913, "bader_charge_e": 2.0}, "Hf": {"coordination": 6.2, "bond_A": 2.115, "bader_charge_e": 2.73}, "Zr": {"coordination": 6.3, "bond_A": 2.126, "bader_charge_e": 2.7}, "O": {"coordination": 3.0, "bond_A": 2.105, "bader_charge_e": -1.35}, "F": {"coordination": 2.9, "bond_A": 2.201, "bader_charge_e": -0.81}}, "mean_anion_shifts_from_fluorite_A": {"tetragonal_along_a": 0.338, "polar_along_c": -0.115, "antipolar_along_c": -0.113}}, "gap_eV": {"r²SCAN+rVV10": 4.69, "HSE06": 5.85}}}, "with the layers changing roles": {"motion": "The spacer layers turn polar as the polar ones turn into spacers. Halfway is the Pbcn structure, or the tetragonal one where the antipolar shift vanishes.", "barrier_meV_per_formula_unit": {"r²SCAN+rVV10": 86.0, "r²SCAN": 63.6, "PBEsol": 86.5, "HSE06": 53.4}, "HSE06_along_the_band": {"about": "The r²SCAN+rVV10 top is image 8, where the start is 0. HSE06 was run on each inner image whose r²SCAN+rVV10 energy over the start is positive and exceeds 80% of HSE06's at that top, and its highest counts as its top. Its own path wasn't relaxed.", "energy_by_image_meV_per_formula_unit": {"2": 22.7, "3": 35.9, "4": 30.6, "5": 22.6, "6": 23.8, "7": 35.2, "8": 48.3, "9": 53.4, "10": 48.4, "11": 37.5}}, "another_way": "In r²SCAN+rVV10 this band keeps an antipolar shift halfway, as the Pbcn structure does. A second band to the same state, begun by the tetragonal structure, has a barrier of 59.0 meV per formula unit. So this route's other values aren't for the lowest way to that state.", "polarisation_uC_per_cm2": {"r²SCAN+rVV10": 46.9, "r²SCAN": 44.2, "PBEsol": 47.7, "LDA": 50.5}, "steepest_slope_as_a_field_there_and_back_MV_per_cm": {"r²SCAN+rVV10": [14.7, 10.1], "r²SCAN": [12.3, 7.1], "PBEsol": [14.5, 9.8]}, "reversed_state's_energy_meV_per_formula_unit": {"r²SCAN+rVV10": 34.8, "r²SCAN": 34.2, "PBEsol": 34.9, "LDA": 36.3}, "no_field": "In LDA the band takes another way, or is too irregular for one.", "antipolar_shift_near_halfway_A": {"r²SCAN+rVV10": 0.34, "r²SCAN": 0.35, "PBEsol": 0.34, "LDA": 0.0}, "r²SCAN+rVV10": {"anions'_mean_travel_against_the_cations_A": 0.514, "effective_charge_of_an_anion_over_that_travel_e": -1.91, "images": {"charge_switched_uC_per_cm2": [0.0, 9.9, 20.2, 29.9, 40.2, 43.8, 47.9, 51.1, 56.8, 64.2, 73.1, 83.7, 93.8], "energy_meV_per_formula_unit": [0.0, 12.3, 41.3, 67.6, 78.6, 77.7, 78.4, 82.7, 86.0, 81.1, 65.1, 44.2, 34.8], "largest_force_left_eV_per_A": 0.04}}, "top": {"r²SCAN+rVV10": {"a_b_c_A": [5.501, 5.009, 5.117], "volume_per_cation_site_A3": 35.25, "by_element": {"Ga": {"coordination": 4.8, "bond_A": 1.955, "bader_charge_e": 2.02}, "Hf": {"coordination": 5.8, "bond_A": 2.085, "bader_charge_e": 2.73}, "Zr": {"coordination": 5.7, "bond_A": 2.093, "bader_charge_e": 2.7}, "O": {"coordination": 2.9, "bond_A": 2.079, "bader_charge_e": -1.35}, "F": {"coordination": 2.7, "bond_A": 2.193, "bader_charge_e": -0.81}}, "mean_anion_shifts_from_fluorite_A": {"tetragonal_along_a": 0.474, "polar_along_c": -0.059, "antipolar_along_c": 0.286}}, "gap_eV": {"r²SCAN+rVV10": 5.01, "HSE06": 6.18}}}, "across the cation planes": {"motion": "The threefold oxygens go on through a plane of cations, by the Pbcm structure. That moves charge the opposite way to the other two routes.", "barrier_meV_per_formula_unit": {"r²SCAN+rVV10": 133.8, "r²SCAN": 147.7, "PBEsol": 136.8, "LDA": 132.5, "HSE06": 165.7}, "polarisation_uC_per_cm2": {"r²SCAN+rVV10": 70.7, "r²SCAN": 72.3, "PBEsol": 70.1, "LDA": 69.6}, "steepest_slope_as_a_field_there_and_back_MV_per_cm": {"r²SCAN+rVV10": [12.7, 13.0], "r²SCAN": [13.7], "PBEsol": [13.1], "LDA": [14.0, 14.6]}, "reversed_state's_energy_meV_per_formula_unit": {"r²SCAN+rVV10": -0.5, "r²SCAN": -0.6, "PBEsol": -0.4, "LDA": -0.6}, "r²SCAN+rVV10": {"anions'_mean_travel_against_the_cations_A": 0.752, "effective_charge_of_an_anion_over_that_travel_e": -1.96, "images": {"charge_switched_uC_per_cm2": [0.0, 8.2, 20.1, 35.1, 52.6, 70.9, 89.2, 106.5, 121.4, 133.2, 141.5], "energy_meV_per_formula_unit": [0.0, 8.8, 38.8, 77.7, 116.9, 133.8, 116.9, 77.9, 38.7, 8.4, -0.5], "largest_force_left_eV_per_A": 0.03}}, "top": {"r²SCAN+rVV10": {"a_b_c_A": [5.262, 4.965, 4.985], "volume_per_cation_site_A3": 32.56, "by_element": {"Ga": {"coordination": 5.3, "bond_A": 1.987, "bader_charge_e": 2.02}, "Hf": {"coordination": 6.2, "bond_A": 2.114, "bader_charge_e": 2.72}, "Zr": {"coordination": 6.2, "bond_A": 2.126, "bader_charge_e": 2.68}, "O": {"coordination": 3.1, "bond_A": 2.098, "bader_charge_e": -1.34}, "F": {"coordination": 2.1, "bond_A": 2.169, "bader_charge_e": -0.81}}, "mean_anion_shifts_from_fluorite_A": {"tetragonal_along_a": 0.37, "polar_along_c": 0.625, "antipolar_along_c": 0.625}}, "gap_eV": {"r²SCAN+rVV10": 4.64, "HSE06": 5.66}}}}, "easiest_uniform_route": {"r²SCAN+rVV10": "by the tetragonal structure", "r²SCAN": "by the tetragonal structure", "PBEsol": "by the tetragonal structure", "HSE06": "by the tetragonal structure", "note": "r²SCAN+rVV10 counts the second band with the layers changing roles. The other methods have only the first bands."}, "lowest_free_path_found": {"search": "PET-MAD relaxed 14 paths, towards 3 reversed states. The one that was kept, by its r²SCAN+rVV10 top, began as the route by the tetragonal structure, taken as a moving front. It has 2 high summits in PET-MAD, of which r²SCAN+rVV10 refined 1. No path began from the second, lower band with the layers changing roles, which might have led to a lower one.", "barrier_meV_per_formula_unit": {"r²SCAN+rVV10": 44.3, "r²SCAN": 42.2, "PBEsol": 42.9, "LDA": 42.7, "HSE06": 41.7}, "r²SCAN+rVV10": {"barrier_eV_per_cell": 1.42, "barrier_over_the_lowest_uniform_one": 0.87, "rows_of_oxygen_at_the_top": {"under a fifth of the way": 0, "on their way": 6, "over four fifths of the way": 2}}, "top": {"r²SCAN+rVV10": {"a_b_c_A": [5.244, 5.061, 5.063], "volume_per_cation_site_A3": 33.6, "by_element": {"Ga": {"coordination": 4.1, "bond_A": 1.909, "bader_charge_e": 2.0}, "Hf": {"coordination": 6.4, "bond_A": 2.122, "bader_charge_e": 2.73}, "Zr": {"coordination": 6.3, "bond_A": 2.128, "bader_charge_e": 2.7}, "O": {"coordination": 3.1, "bond_A": 2.108, "bader_charge_e": -1.35}, "F": {"coordination": 2.8, "bond_A": 2.2, "bader_charge_e": -0.8}}, "mean_anion_shifts_from_fluorite_A": {"tetragonal_along_a": 0.335, "polar_along_c": -0.122, "antipolar_along_c": -0.117}}, "gap_eV": {"r²SCAN+rVV10": 4.64, "HSE06": 5.8}}}, "changes": {"from": "Hf0.5Zr0.5O2, stress-free", "the barrier to uniform reversal by the tetragonal structure, in meV per formula unit": {"r²SCAN+rVV10": -11.3, "r²SCAN": -12.8, "PBEsol": -9.5, "LDA": -7.2, "HSE06": -11.2, "methods_agree_on_the_sign": "yes"}, "the barrier to uniform reversal with the layers changing roles, in meV per formula unit": {"r²SCAN+rVV10": -12.3, "r²SCAN": -6.5, "PBEsol": -10.8, "HSE06": -0.9, "methods_agree_on_the_sign": "too close to tell among these, but there is no value in LDA"}, "the barrier to uniform reversal across the cation planes, in meV per formula unit": {"r²SCAN+rVV10": -14.4, "r²SCAN": -14.1, "PBEsol": -15.6, "LDA": -15.8, "HSE06": -15.8, "methods_agree_on_the_sign": "yes"}, "the barrier on the lowest free path found, in meV per formula unit": {"methods_agree_on_the_sign": "yes", "note": "The two paths lead to different reversed states, by different routes, which the methods can rank differently."}, "the polarisation that reverses by the tetragonal structure, in μC/cm²": {"r²SCAN+rVV10": -7.7, "r²SCAN": -8.2, "PBEsol": -7.6, "LDA": -7.1, "methods_agree_on_the_sign": "yes"}, "the polarisation that reverses across the cation planes, in μC/cm²": {"r²SCAN+rVV10": 3.4, "r²SCAN": 3.8, "PBEsol": 3.1, "LDA": 2.9, "methods_agree_on_the_sign": "yes"}}, "r²SCAN+rVV10_structure_at_the_top_by_the_tetragonal_structure": {"cell_A": [[10.499, 0.0, 0.0], [0.0, 10.125, 0.0], [0.0, 0.0, 10.126]], "fractional_positions": {"Ga": "0.9979 0.9999 0.0218; 0.2551 0.5036 0.2778", "Hf": "0.9961 0.0035 0.5256; 0.0166 0.2400 0.7802; 0.9888 0.5004 0.5195; 0.0014 0.7529 0.2708; 0.2456 0.2621 0.5147; 0.2370 0.7440 0.5209; 0.5099 0.2463 0.2813; 0.5081 0.2500 0.7787; 0.4903 0.5072 0.0303; 0.4876 0.5020 0.5277; 0.5091 0.7429 0.2772; 0.7647 0.0086 0.7786; 0.7411 0.2418 0.0214; 0.7419 0.2411 0.5250; 0.7384 0.7461 0.0263", "Zr": "0.0031 0.2378 0.2751; 0.9798 0.5093 0.0134; 0.0003 0.7497 0.7707; 0.2575 0.0054 0.2733; 0.2658 0.0127 0.7683; 0.2572 0.2512 0.0280; 0.2532 0.5044 0.7781; 0.2427 0.7383 0.0425; 0.4957 0.0032 0.0245; 0.4907 0.0003 0.5247; 0.5057 0.7472 0.7720; 0.7597 0.9970 0.2711; 0.7547 0.4975 0.2720; 0.7532 0.4999 0.7675; 0.7444 0.7478 0.5262", "O": "0.1602 0.1453 0.1660; 0.1021 0.1284 0.4083; 0.1534 0.1302 0.6534; 0.1087 0.1061 0.9093; 0.1598 0.3798 0.3748; 0.0873 0.3658 0.6279; 0.1588 0.3616 0.8855; 0.1478 0.6186 0.1748; 0.0824 0.6460 0.4231; 0.1454 0.6263 0.6629; 0.0985 0.6320 0.9139; 0.0874 0.8682 0.1192; 0.1583 0.8705 0.3770; 0.0907 0.8698 0.6337; 0.4048 0.1387 0.1484; 0.3516 0.1244 0.4045; 0.4023 0.1304 0.6542; 0.3598 0.1358 0.9002; 0.3307 0.4041 0.1401; 0.4107 0.3648 0.4018; 0.3390 0.3870 0.6412; 0.4104 0.3831 0.8917; 0.3988 0.6483 0.1419; 0.3409 0.6165 0.3970; 0.3921 0.6345 0.6455; 0.3487 0.6325 0.9007; 0.3336 0.9007 0.1183; 0.4093 0.8783 0.3772; 0.3350 0.8901 0.6242; 0.4189 0.8943 0.8711; 0.6524 0.1098 0.1394; 0.6037 0.1067 0.3902; 0.6507 0.1086 0.6415; 0.6080 0.1145 0.8905; 0.5839 0.3593 0.1300; 0.6661 0.3496 0.3743; 0.5877 0.3589 0.6299; 0.6633 0.3589 0.8778; 0.6445 0.6107 0.1390; 0.5934 0.6007 0.3869; 0.6428 0.6127 0.6375; 0.5980 0.6123 0.8898; 0.5851 0.8561 0.1251; 0.6633 0.8510 0.3718; 0.5857 0.8543 0.6206; 0.6709 0.8596 0.8737; 0.9086 0.1158 0.1393; 0.8544 0.1370 0.3907; 0.9013 0.1355 0.6442; 0.8557 0.1511 0.8871; 0.8388 0.3807 0.1186; 0.9166 0.3946 0.3635; 0.8305 0.3943 0.6099; 0.9172 0.4004 0.8571; 0.8943 0.6258 0.1509; 0.8425 0.6299 0.3974; 0.8940 0.6316 0.6505; 0.8487 0.6346 0.8996; 0.8382 0.8693 0.1388; 0.9104 0.8911 0.3839; 0.8418 0.8867 0.6339; 0.9249 0.9027 0.8805", "F": "0.0802 0.3655 0.1216; 0.1786 0.8522 0.8686"}}, "notes_on_the_results": {"doubts": ["In LDA the band with the layers changing roles settled on another way than in r²SCAN+rVV10, so its top (58.9 meV per formula unit) isn't counted as this route's barrier."]}, "run_times": ["tighter r²SCAN+rVV10 relaxations of the phases in our DFT code, 15 runs (96 atoms): 41 to 225 s each on 8 vCPUs (AMD EPYC, Intel Xeon).", "one route's r²SCAN+rVV10 relaxations and elastic bands in our DFT code, with starts and steps from PET-MAD, 5 runs (96 atoms): 584 to 2,580 s each on 8 vCPUs (AMD EPYC, Intel Xeon).", "a search for paths with PET-MAD, and its r²SCAN+rVV10 saddles in our DFT code, 2 runs (96 atoms): 1,799 to 2,196 s each on 16 vCPUs (AMD EPYC).", "r²SCAN+rVV10 single points in our DFT code, with a search for lower electronic states and Bader charges (96 atoms): 2,521 s on 8 vCPUs (Intel Xeon).", "the phases, bands and saddle relaxed again in r²SCAN, in our DFT code, with steps from PET-MAD (96 atoms): 4,455 s on 8 vCPUs (Intel Xeon).", "tighter r²SCAN relaxations of the phases in our DFT code (96 atoms): 270 s on 8 vCPUs (Intel Xeon).", "r²SCAN single points in our DFT code, with a search for lower electronic states (96 atoms): 1,440 s on 8 vCPUs (Intel Xeon).", "the phases, bands and saddle relaxed again in PBEsol, in our DFT code, with steps from PET-MAD (96 atoms): 3,426 s on 8 vCPUs (Intel Xeon).", "tighter PBEsol relaxations of the phases in our DFT code (96 atoms): 865 s on 8 vCPUs (Intel Xeon).", "PBEsol single points in our DFT code, with a search for lower electronic states (96 atoms): 184 s on 8 vCPUs (AMD EPYC 9755).", "the phases, bands and saddle relaxed again in LDA, in our DFT code, with steps from PET-MAD (96 atoms): 3,141 s on 8 vCPUs (Intel Xeon).", "tighter LDA relaxations of the phases in our DFT code (96 atoms): 176 s on 8 vCPUs (Intel Xeon).", "LDA single points in our DFT code, with a search for lower electronic states (96 atoms): 293 s on 8 vCPUs (Intel Xeon).", "HSE06 single points in our DFT code, with a search for lower electronic states, 2 runs (96 atoms): 76 to 90 s each on one H100.", "r²SCAN+rVV10 single points in our DFT code, with a search for lower electronic states and Berry phases (96 atoms): 2,032 s on 8 vCPUs (Intel Xeon).", "r²SCAN single points in our DFT code, with a search for lower electronic states and Berry phases (96 atoms): 2,098 s on 8 vCPUs (Intel Xeon).", "PBEsol single points in our DFT code, with a search for lower electronic states and Berry phases (96 atoms): 1,458 s on 8 vCPUs (Intel Xeon).", "LDA single points in our DFT code, with a search for lower electronic states and Berry phases (96 atoms): 639 s on 8 vCPUs (Intel Xeon).", "r²SCAN+rVV10 single points in our DFT code, with a search for lower electronic states, 3 runs (96 atoms): 254 to 723 s each on 8 vCPUs (AMD EPYC, Intel Xeon)."]}